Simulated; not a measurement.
{"formula": "Zn2Ge2AsP3", "space_group": "C2", "property": "surface energy and band edges", "of": {"face": "(1 1 -1)", "terminations": ["ZnGeP2, with ZnGeAsP at 1.95 Å beneath it as cut", "ZnGeAsP, with ZnGeP2 at 1.95 Å beneath it as cut"]}, "method": {"name": "r²SCAN on a slab, with HSE06 for the band edges that are marked so", "program": "dft", "known_error": "In our tests on ten faces, ionisation energies were on average 0.4 eV off in HSE06 and 0.8 in r²SCAN, and up to 1.1 and 1.7 too low (MgO), and seven faces' affinities 0.3 and 0.4 eV off on average, and up to 0.9 and 1.2; the surface energy is untested."}, "notes": ["The band edges are the crystal's own, and leave out the face's states in the gap, which either side may hold.", "The cut breaks 4.7 Zn–P (2.35 to 2.36 Å), 2.4 Ge–As (2.42 Å) and 2.4 Ge–P (2.34 Å) bonds per nm², for the two new faces together.", "The slab's two sides differ, so its energy and stress are their means, and any pair of numbers is in the order of the terminations.", "The slab is bare and stoichiometric. A learned potential (PET-OMat) chose its cut and starting positions, from which r²SCAN relaxed it, with its middle held. A reconstruction may have been missed.", "The remaining notes are on the crystal's structure and ground state.", "The gap in r²SCAN is typically 20 to 30% too narrow, by our tests."], "structure": {"cell": {"a": 12.142, "b": 5.493, "c": 5.511, "beta": 116.76}, "sites": [["Zn", "4c", 0.1291, 0, 0.8699], ["Ge", "4c", 0.1263, 0.5134, 0.381], ["As", "2a", 0, 0.2564, 0], ["P", "2b", 0, 0.7553, 0.5], ["P", "4c", 0.2501, 0.2594, 0.7441]], "relaxed_in": "r²SCAN", "starting_structure": "a calculated one from the Open Quantum Materials Database", "slab": {"atoms": 40, "thickness_A": 19.5, "surface_cell": {"a": 6.66, "b": 6.68, "gamma": 108.7}}}, "values": {"mean_surface_energy_J_per_m2": 0.85, "ionisation_energy_eV": [5.28, 5.36], "electron_affinity_eV": [3.94, 4.01], "ionisation_energy_hse06_eV": [5.51, 5.6], "electron_affinity_hse06_eV": [3.71, 3.8], "empty_surface_states_below_conduction_bottom_eV": 0.76, "mean_tensile_surface_stress_averaged_over_directions_N_per_m": 0.7, "outer_atoms_move_out_from_slab_middle_A": [{"Zn": -0.42, "P": {"least": 0.07, "greatest": 0.29}, "Ge": -0.4}, {"P": 0.08, "As": 0.41, "Ge": -0.44, "Zn": -0.43}]}, "ground_state": {"method": "r²SCAN", "program": "dft", "energy_above_hull_meV_per_atom": 4, "magnetic_order": "none"}, "notes_on_the_results": {"notes": ["Another cut of this face gives 0.83 J/m², as the mean of its two sides."]}, "run_times": {"this_property": ["The learned potential PET-OMat, first guess at the structure, which DFT may not use (8 atoms): 8 s on 4 vCPUs (Intel Xeon).", "The learned potential PET-OMat, screening and relaxations of candidate slabs, 3 runs (at most 128 atoms): from 65 s (1 face) to 4.4 min (15 faces) on 16 vCPUs (AMD EPYC), summing to 6.6 min.", "r²SCAN single point, 33 runs: from 16 s (48 atoms, 6 k-points, cell with vacuum) to 9.6 min (80 atoms, 54 k-points, cell with vacuum) on 16 vCPUs (Intel Xeon), summing to 52 min.", "r²SCAN single point, 14 runs: from 10 s (8 atoms, 80 k-points) to 2.8 min (48 atoms, 18 k-points, cell with vacuum) on 4 vCPUs (Intel Xeon), summing to 11 min.", "r²SCAN relaxation in a fixed cell, 4 runs (cell with vacuum): from 65 s (24 atoms, 9 k-points, 5 steps) to 3.5 min (48 atoms, 6 k-points, 7 steps) on 4 vCPUs, summing to 6.8 min.", "r²SCAN relaxation in a fixed cell, 11 runs (cell with vacuum): from 30 s (24 atoms, 9 k-points, 7 steps) to 3.8 min (80 atoms, 12 k-points, 7 steps) on 16 vCPUs (Intel Xeon), summing to 19 min.", "r²SCAN single point with band energies, 6 runs (cell with vacuum): from 99 s (40 atoms, 25 k-points, bands at 20 k-points) to 6.0 min (64 atoms, 18 k-points, bands at 22 k-points) on 16 vCPUs (Intel Xeon), summing to 20 min.", "r²SCAN single point with band energies, 2 runs (8 atoms, bands at 1 k-point): 9 s (50 k-points) and 14 s (5×5×5 k-mesh) on 4 vCPUs (Intel Xeon).", "HSE06 single point with band energies (8 atoms, 5×5×5 k-mesh, bands at 4 k-points): 49 s on 16 vCPUs (Intel Xeon).", "HSE06 single point, 7 runs (cell with vacuum): from 82 s (24 atoms, 9 k-points) to 7.5 min (48 atoms, 6 k-points) on 16 vCPUs (Intel Xeon), summing to 23 min.", "Together these used 33 vCPU-hours.", "These runs were for 8 cuts of its faces together."]}}